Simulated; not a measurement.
{"formula": "CoCl2", "space_group": "R-3m", "property": "the electronic and static permittivities, Born charges and optical vibrations at Γ", "method": {"name": "the dielectric response, starting from the crystal as relaxed in BLYP", "program": "our DFT code", "run_in": "BLYP", "as_run": ["Our DFT code calculated the response to a field and the vibrations at Γ by perturbation theory in BLYP, for the relaxed crystal, in its magnetic order."], "by_quantity": ["birefringence: BLYP, of the electrons alone, at long wavelengths; in size", "refractive index: BLYP, of the electrons alone, at long wavelengths"], "in_general": "Perturbation theory gives the electronic permittivity and, except in most magnets, the Born charges. Where it can't take the ground state's functional, another stands in. Harmonic vibrations give the ions' part. Against measurements, r²SCAN's electronic permittivity was typically 5% off (HSE06's 2%), at worst 31% high or 66% low, and the top frequency 3%. Across 120 crystals, r²SCAN's static permittivity was typically 4% off below 20, and 21% above. Our DFT code gives the electrons' response and force constants. A repeat uses VASP. Our own scripts take slopes where runs give only forces or Berry phases, impose symmetry and sum rules, find the modes, and apply Gonze and Lee's formulas.", "caveats": ["In our tests r²SCAN's ε∞ was 7% above measurement in GaAs, but 29% in Cu₂O, whose band edge has d states."]}, "notes": ["Our DFT code calculated the response to a field and the vibrations at Γ by perturbation theory in BLYP, for the relaxed crystal, in its magnetic order."], "caution": "Some of these results are doubtful; see the notes after them.", "structure": {"cell": {"a": 3.649, "c": 29.403}, "sites": [["Co", "3a", 0, 0, 0], ["Cl", "6c", 0, 0, 0.2881]], "relaxed_in": "BLYP", "starting_structure": "a measured one from the Crystallography Open Database"}, "values": {"electronic_permittivity": 3.27, "static_permittivity": 4.8, "refractive_index": 1.809, "birefringence": 0.718, "lowest_optical_vibration_at_Γ_in_cm⁻¹": 138, "highest_vibration_at_Γ_without_the_longitudinal_shift_in_cm⁻¹": 226, "highest_vibration_at_Γ_with_the_longitudinal_shift_in_cm⁻¹": 230}, "notes_on_the_results": {"notes": ["Electronic permittivity ε∞, with the ions held: 4.07 in the plane of a and b and 1.69 along c, with a mean of 3.27. Well below the gap and above the vibrations, the mean gives a refractive index of 1.809, and the birefringence is 0.718, with the lower index for a field along c. In BLYP, whose gaps are usually too narrow, the least direct gap is only 0.53 eV, so the index and the figures that follow from it may be too large. In our tests r²SCAN's ε∞ was 7% above measurement in GaAs, but 29% in Cu₂O, whose band edge has d states.", "Born charges in e, as means over directions: Co +1.81 (principal values +0.63, +2.39 and +2.39), Cl −0.90 (principal values −1.20, −1.20 and −0.32).", "Static permittivity, with the ions free and the cell held: 6.35 in the plane of a and b and 1.80 along c, with a mean of 4.83. Of the 1.56 that the ions add to the mean, 1.52 comes from the vibration at 184 cm⁻¹ (kinetic energy 55% Co and 45% Cl). The polar vibrations' mean frequency, weighted by what each adds and taken over inverse squares, is 185 cm⁻¹.", "Optical vibrations at Γ, without the longitudinal shift, in cm⁻¹: 138 (×2), 184* (×2), 223*, 226. Those marked * are infrared-active. The lowest one's kinetic energy is 100% Cl, and the highest one's 100% Cl. With the field that a long polar wave brings, the highest frequency in any direction is 230 cm⁻¹, and that vibration's kinetic energy is 55% Co and 45% Cl."], "on_the_method": {"caveats": ["In BLYP, whose gaps are usually too narrow, the least direct gap is only 0.53 eV, so the index and the figures that follow from it may be too large.", "Its layers, chains or molecules are all but unbound in this functional, so its volume probably depends on where the relaxation stopped."]}}, "run_times": {"this_calculation": ["Our DFT code, BLYP DFPT Γ-point phonons, permittivity and Born charges with their ground state (3 atoms, 432 k-points, 576-point k-mesh for the field's response in a reduced basis, 1,024-point k-mesh for the sum of the electric susceptibility, spin-polarised): 3.3 min on 16 vCPUs (Intel Xeon)."]}}